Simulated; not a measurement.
{"formula": "Pu5Os3", "space_group": "I4/mcm", "property": "electric field gradients and quadrupole couplings", "method": {"name": "r²SCAN", "program": "dft", "known_error": "These runs use the DFT code's usual PAW data, as the ground state did."}, "notes": ["The gradients are for atoms at rest. Vzz is the tensor's principal value of largest size. A coupling is the size of eQVzz/h, for the isotope's tabulated quadrupole moment Q (Stone, IAEA, INDC(NDS)-0833, 2021). A site's number counts its element's sites in the structure's order.", "Spin–orbit coupling is left out, which can move the gradients at and beside Pu and Os. In our tests it moved some heavy elements' by next to nothing, and Bi's in Bi₂Se₃ by over half.", "The gradients are those of the magnetic state, whose order, uneven filling of the orbitals or slight distortion can give a site a gradient or an asymmetry that the structure's symmetry forbids. Where it makes a site's atoms differ, the largest is given. An NQR line leaves out the hyperfine field of that order, which would split it.", "The remaining notes are on the crystal's structure and ground state.", "A partly filled 5f shell has several states in r²SCAN, and a calculation can end in one that is up to 0.1 eV per atom above the lowest, with another gap and another ranking of the magnetic orders. In our tests, r²SCAN's volumes for metals with moments on plutonium ran from 6% too small to 10% too large.", "The ground state's moments on plutonium are the spins alone, without the orbital moments that spin–orbit coupling brings. The real moments on plutonium, and their order, may be quite different, and in many such metals they vanish.", "DFT can miss strong correlation in the 5f bands of plutonium, so the real states at the Fermi level may be quite different.", "r²SCAN can give a metal moments that are too large, or that the real one lacks, and can choose the wrong order."], "caution": "Some of these results are doubtful; see the notes after them.", "values": {"sites": {"Pu1": {"Vzz_1e21_V_per_m2": null}, "Pu2": {"Vzz_1e21_V_per_m2": null}, "Os1": {"Vzz_1e21_V_per_m2": -35.0, "asymmetry": 0.0, "Vzz_axis": "along c (towards a neighbouring Os)", "isotope": "189Os", "quadrupole_coupling_size_MHz": 727, "highest_NQR_line_MHz": 364}, "Os2": {"Vzz_1e21_V_per_m2": -23.7, "asymmetry": 0.8, "Vzz_axis": "along c", "isotope": "189Os", "quadrupole_coupling_size_MHz": 492, "highest_NQR_line_MHz": 271}}}, "structure": {"cell": {"a": 10.802, "c": 6.014}, "sites": [["Pu", "4b", 0, 0.5, 0.25], ["Pu", "16k", 0.0876, 0.2143, 0], ["Os", "4a", 0, 0, 0.25], ["Os", "8h", 0.1546, 0.6546, 0]], "relaxed_in": "r²SCAN", "starting_structure": "a measured one from the Crystallography Open Database"}, "ground_state": {"method": "r²SCAN", "program": "dft", "energy_above_hull_meV_per_atom": 16, "magnetic_order": "ferrimagnetic"}, "notes_on_the_results": {"notes": ["In 10²¹ V/m², Vzz comes out as +40.0 (asymmetry 0.00) at Pu1 and +14.8 (asymmetry 0.40) at Pu2. That isn't given as a value, since the f shell may be partly filled, and this calculation can't be relied on for which of its orbitals are filled.", "By Löwdin's projections in the DFT code, Os1's d orbitals hold 6.94 electrons, and dxy + dx²−y² − (dxz + dyz)/2 − dz² is +0.17, with z along the axis of Vzz; Os2's d orbitals hold 6.95 electrons, and dxy + dx²−y² − (dxz + dyz)/2 − dz² is −0.04, with z along the axis of Vzz. These counts move charge from anions to cations, so they compare only between sites with like neighbours, and to about 0.03 electron. A positive imbalance makes Vzz more positive, but uneven p orbitals, which aren't counted, often outweigh it.", "We haven't compared a gradient at Os1 and Os2 with measurement, so the known error doesn't cover it.", "The remaining notes are on the crystal's structure and ground state.", "Its cell's c ends 6% longer than in the measured structure from which it began, which is beyond the usual error."]}, "run_times": {"this_property": ["r²SCAN single point with electric field gradients (16 atoms, 648 k-points, spin-polarised): 11 min on 16 vCPUs (Intel Xeon).", "r²SCAN single point with electric field gradients on a coarser k-mesh as a check (16 atoms, 256 k-points, spin-polarised): 3.5 min on 4 vCPUs (Intel Xeon).", "r²SCAN single point (16 atoms, 256 k-points, spin-polarised): 2.8 min on 16 vCPUs (AMD EPYC).", "Together these used 3.9 vCPU-hours."]}}